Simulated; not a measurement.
{"formula": "FeSn2", "space_group": "Fm-3m", "property": "Bader charges", "method": {"name": "r²SCAN, with Bader's analysis of the density", "program": "our DFT code", "known_error": "In our tests on over 100 crystals, our DFT code's and VASP's mean charges of an element differed by 0.01 e in the median, and by about 0.3 e at most, in perchlorates, where our DFT code's match a calculation with all the electrons."}, "notes": ["A Bader charge is not an oxidation state: in a salt it's usually smaller, and in an alloy it also counts how the atoms share the space.", "Our own script averages the atoms' charges, and gives any maximum of the density on a bond between two like atoms of a non-metal or metalloid to those atoms.", "Electrons between the atoms, as in an electride, count as an atom's unless the density has a maximum there.", "The values leave out spin–orbit coupling.", "The remaining notes are on the crystal's structure and ground state.", "r²SCAN puts the magnetic metals Cr, Fe and Co too low in energy beside many of their compounds, so one that has been made can seem unstable, most of all where that element is among its competing phases. r²SCAN puts grey tin, the reference for Sn, about 0.1 eV per atom too far below white tin, the metal (against the real difference in Mehl et al., arXiv:2010.07168). So a metal's formation energy can be about 0.1 eV too high for each Sn atom, as our fit to measured intermetallics also finds, with a wide scatter. That changes its energy above the hull only where elemental Sn is a competing phase.", "r²SCAN can give a metal moments that are too large, or that the real one lacks, and can choose the wrong order."], "caution": "The crystal's structure or ground state is in some doubt; see the notes after the results.", "structure": {"cell": {"a": 6.394}, "sites": [["Fe", "4a", 0, 0, 0], ["Sn", "8c", 0.25, 0.25, 0.25]], "relaxed_in": "r²SCAN", "starting_structure": "a calculated one from the Alexandria database"}, "values": {"mean_charges_e": {"Fe": -0.01, "Sn": 0.01}, "mean_basin_volumes_Å3": {"Fe": 15.1, "Sn": 25.1}}, "ground_state": {"method": "r²SCAN", "program": "our DFT code", "energy_above_hull_meV_per_atom": 206, "magnetic_order": "antiferromagnetic"}, "notes_on_the_results": {"notes": ["The remaining notes are on the crystal's structure and ground state.", "Another structure of this formula, a measured one (COD 8102963) in space group I4/mcm, lies 81 meV per atom below the crystal.", "In its magnetic order, a distortion strains the crystal by up to 1.3%, which is averaged out in the structure that is given."]}, "run_times": {"this_property": ["Our DFT code, r²SCAN single point with Bader charges (6 atoms, 640 k-points, spin-polarised): 33 s on 4 vCPUs (Intel Xeon)."]}}